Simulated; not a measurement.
{"formula": "BaMgSbH", "space_group": "P3m1", "property": "relaxed structure and formation energy", "method": {"name": "r²SCAN+rVV10", "program": "dft"}, "notes": ["A learned potential took the relaxation's first steps, and DFT finished it. No distortion of lower symmetry was looked for, except any that an order of spins or orbitals brings, so the crystal may be unstable against one.", "The values with spin–orbit coupling rest on a further run, with no atom moved. All the others leave it out.", "The hull is built from a list of measured and predicted phases of these elements, in the same method. Most of those were relaxed by a learned potential and then loosely by DFT, which in a few left the potential's cell as it was.", "The formation energy leaves out zero-point energy, which matters with so much hydrogen.", "The formation energy is relative to bcc Ba, hcp Mg, rhombohedral Sb and H₂ molecules.", "Our list of phases has no other structure of this formula, so none was compared.", "The gap in r²SCAN+rVV10 is typically 20 to 30% too narrow, by our tests."], "structure": {"cell": {"a": 4.75, "c": 5.181}, "sites": [["Ba", "1a", 0, 0, 0], ["Mg", "1b", "1/3", "2/3", 0.4429], ["Sb", "1c", "2/3", "1/3", 0.5404], ["H", "1b", "1/3", "2/3", 0.0746]], "relaxed_in": "r²SCAN+rVV10", "before_relaxation": {"source": "a calculated one, made by putting other elements into a structure from the Materials Project or the Crystallography Open Database and relaxing it with the learned potential PET-OMat", "space_group": "P3m1", "cell": {"a": 4.804, "c": 5.207}, "sites": [["Ba", "1a", 0, 0, 0], ["Mg", "1b", "1/3", "2/3", 0.444], ["Sb", "1c", "2/3", "1/3", 0.5446], ["H", "1b", "1/3", "2/3", 0.0752]]}}, "values": {"formation_energy_eV_per_atom": -0.919, "energy_above_hull_meV_per_atom": 0, "cohesive_energy_eV_per_atom": 3.21, "band_gap_eV": 2.03, "gap_is_direct": false, "least_direct_gap_eV": 2.53, "density_g_per_cm3": 4.66, "volume_Å3_per_atom": 25.31, "magnetic_order": "none", "formation_energy_with_spin_orbit_eV_per_atom": -0.92, "band_gap_with_spin_orbit_eV": 1.94, "least_direct_gap_with_spin_orbit_eV": 2.38, "dimensions_of_bonding": 3, "is_polar": true, "nearest_neighbours_Å": {"Mg–H": 1.91, "Ba–H": 2.77, "Mg–Sb": 2.79}, "neighbours": {"Ba": "3 H at 2.77 Å, 3 Mg at 3.58 Å and 3 Sb at 3.63 Å [3 more Sb at 3.92 Å]", "Mg": "1 H at 1.91 Å and 3 Sb at 2.79 Å [MgHSb₃ tetrahedron, angles 100 to 117°]", "Sb": "3 Mg at 2.79 Å and 3 Ba at 3.63 Å [3 more Ba at 3.92 Å]", "H": "1 Mg at 1.91 Å and 3 Ba at 2.77 Å"}, "lowest_mixture_of_other_formulas": [{"formula": "BaMg2Sb2", "space_group": "P-3m1", "share_of_atoms": 0.417, "formation_energy_eV_per_atom": -0.958, "structure_is_from": "the Materials Project"}, {"formula": "Ba2MgH6", "space_group": "P-3m1", "share_of_atoms": 0.375, "formation_energy_eV_per_atom": -0.599, "structure_is_from": "the Materials Project"}, {"formula": "Ba2MgSb2", "space_group": "Ibam", "share_of_atoms": 0.208, "formation_energy_eV_per_atom": -1.164, "structure_is_by_analogy": true}], "energy_above_that_mixture_meV_per_atom": -53}, "notes_on_the_results": {"notes": ["Through its 3 H, Ba shares corners with 6 Ba (Ba–H–Ba 118°). That count leaves out Mg and Sb.", "The relaxed crystal is itself among the listed phases, one from Alexandria.", "No moments survive from a start with parallel spins.", "The band gap is indirect, from A to a point near k = (0.44, 0, 0.21). The least direct gap lies at Γ. Here k is in the reciprocal axes of the conventional cell."], "on_the_method": {"known_error": "On compounds with a large volume per atom in our tests, it missed measured formation enthalpies by 0.06 eV per atom and volumes by 1.7% on average. Its competing phases and elements may have used any of our builds. Put on one zero, their energies agreed within 0.13 meV per atom in nine of ten, but about one magnetic run in fifty ended in another state."}}, "run_times": {"relaxation_and_ground_state": ["r²SCAN+rVV10 single point, 3 runs (4 atoms): from 5 s (72 k-points) to 9 s (448 k-points) on 4 vCPUs (Intel Xeon), summing to 21 s.", "r²SCAN+rVV10 relaxation (4 atoms, 5×5×5 k-mesh, 6 steps): 11 s on 4 vCPUs (Intel Xeon).", "r²SCAN+rVV10 single point with band energies, 3 runs (4 atoms, 5×5×5 k-mesh): from 6 s (bands at 38 k-points) to 10 s (bands at 88 k-points) on 4 vCPUs (Intel Xeon), summing to 22 s.", "r²SCAN+rVV10+SOC single point with band energies (4 atoms, 72 k-points, bands at 10 k-points): 8 s on 4 vCPUs (Intel Xeon).", "Together these used 4.1 vCPU-minutes."]}}